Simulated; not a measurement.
{"subject": "A step of wet etching: the Si–Si bond of SiH(OH)–SiH₂ in the ring SiH(OH)(SiH₂)₃, attacked in water by peracetic acid, as an oxidant, with 3 further water molecules", "context": "The cluster is a free molecule that stands for one site of amorphous silicon, with no lattice to hold it. The etchant is met in mixtures of HF, H₂O₂ and acetic acid. Clusters and etchants are crossed systematically, so this needn't be a workable etch, and one step's rate isn't a film's etch rate.", "cluster_smiles": "O[SiH:1]1[SiH2][SiH2][SiH2:2]1", "etchant_smiles": "[OH:3][O:4]C(C)=O", "numbered_atoms": "1 is the centre, 2 leaves it, and 3 or an atom like it attacks, and parts from 4. Protons on N, O, S and halogens are free to move, so the names are of the starting forms.", "total_charge": 0, "method": {"search": "A learned potential (OrbMol-v2), with a correction for the solvent that we fitted to DFT, searched at random for the complexes, intermediates and saddles, with protons passing directly or by way of the other molecules. It kept only paths on which the named etchant breaks the named bond, though a water may bind the centre too, and which leave the cluster's other bonds whole. So an attack by another of the molecules, on another bond or on a capping group may be faster. Most of that search ran on a quicker network that we taught to copy the potential, which then refined the lowest. All structures are closed shells, so no path by way of radicals, or of the solid's own electrons and holes, was searched.", "structures_and_vibrations": "B3LYP-D4 in PySCF, in a C-PCM continuum of water with SMD's radii (but at least 2 Å for metals), then converged the lowest candidates, followed each saddle downhill to both its ends by relaxations in short steps, and gave the vibrations, by differences of its forces. Its basis is def2-SVP on H to F, and def2-TZVP on heavier atoms without the main groups' f functions, with diffuse functions on N, chalcogens and halogens. Every structure, vibration and energy here is from DFT or beyond. ", "energies": "Final energies are single points by PySCF, in the def2-TZVPD basis with density fitting, in SMD's continuum of water at 25 °C, with SMD18's radii for Br and I and at least 2 Å for each metal. Elements past Kr have def2's scalar-relativistic core potentials, and there is no other relativity, no spin–orbit coupling and no counterpoise correction. The second continuum is C-PCM, with 1.2 times the van der Waals radii (1.32 Å for H, and at least 2.4 Å for metals) and no surface tensions. The values in a vacuum are on the same structures. There most ions with two or more negative charges don't bind their last electrons, which only the basis holds in. CCSD(T) is a composite estimate of its basis limit in a vacuum, with ωB97M-V's solvation energy added: Hartree–Fock in quadruple zeta, MP2's correlation extrapolated from triple and quadruple zeta (both by PySCF), and Psi4's DLPNO-CCSD(T) less its local MP2 in triple zeta, with its normal cut-offs, but for a tight one on pairs and looser ones on triples. The bases are jun-cc-pV(n+d)Z for H, B to F and Al to Cl, cc-pwCVnZ for the d block, and aug-cc-pwCVnZ less its highest diffuse shell for the heavier p block, with core potentials from Cu on. The d block's outer cores and the heavier p block's d shells are correlated, and other cores are frozen. On 14 small reactions of ours, the local approximation was 0.014 eV (0.6% of their mean size) from canonical CCSD(T) on average, and at most 0.04 eV (3%), and bound every complex a little too weakly.", "charges_and_bond_orders": "Charges, Wiberg's bond orders (both in intrinsic atomic orbitals) and frontier levels are ωB97M-V's in SMD. Atoms are numbered by their lines in that point's own structure, and angles are in degrees.", "free_energies": "A free energy adds to each method's energy the zero-point and thermal terms of a rigid rotor and harmonic oscillator, with Grimme's free-rotor entropy for soft modes, at 1 mol/L. Each state is the lowest arrangement that was found for it, with no symmetry number or entropy of conformers, so values are for one bond. Changes of conformer and of hydrogen bonds, the moves of protons away from an intermediate's centre or within the reactants' and products' complexes, and a metal's uptake of water are all taken to be fast.", "barriers_and_rates": "The barrier is the largest rise in free energy along the path, from the separate reactants, their complex, or any intermediate that is reached before that rise's top. B3LYP-D4, with estimated thermal terms, judges which minima off the path are so reached. But where such a minimum seemed deep enough to raise the barrier, and its way in lay within about 30 kJ/mol of that top, ωB97M-V at 25 °C settles it for all methods. Every method's barrier is along the path that is lowest by ωB97M-V, which needn't be its own lowest. Rates are Eyring's, with no tunnelling or recrossing. The continuum is that of pure water at 25 °C at every temperature, which is a rough stand-in for a hot or concentrated bath, and its own entropy is counted in the energy. Bringing molecules together costs a gas's entropy here, so a barrier from the separate reactants probably grows too fast with temperature, by roughly 15 kJ/mol in 100 K, and these rates give no reliable activation energy."}, "known_errors": "These calculations missed their check against measurements, in every method. On 31 measured rates of molecules in water, ωB97M-V's barriers are 13 kJ/mol (17%) off on average, which is over a hundredfold in rate. It orders 49 of 53 clearly different pairs of molecules' rates rightly, but its differences are about as far off as the measured ones are large. Against 19 etch rates of Si, Ge and their compounds, each taken as one site's barrier, it's 27 kJ/mol (30%) off, and orders only 16 of 21 clear pairs rightly, so it doesn't predict selectivities. Its 22 activation energies are 30 kJ/mol (51%) too low on average. No molecule tested an oxidation, fluoride's attack on Si, or any bond of Si or Ge but Si–O, and nothing tested HfO₂, ZrO₂, a low-k film or any III–V compound but AlN. For Si–Si and Si–H bonds, ωB97M-V's barriers are 4 kJ/mol (5%) off on average against five etch rates of silicon, in baths with no oxidant. In our oxidations by peroxides, ωB97M-V is on average 14 kJ/mol (about 12% of the barrier) above CCSD(T) at 100 highest saddles whose O–O is over 1.7 Å, by up to 49, but on average level with it at 292 shorter ones. So a barrier with a long O–O is probably too high, and its choice between two mechanisms with unlike O–O lengths is unreliable. The products' complex is the lowest oxidised form that was found, which may lie further steps beyond the last saddle. In our own tests, three new searches in place of the one, with an earlier and less thorough way of following them up, moved 102 barriers by 4 kJ/mol (6%) on average, 13 of them by over 10, and by at most 26. Converging and vibrating the structures again in a triple-zeta basis on every atom moved 21 smaller cases' barriers by 1.2 kJ/mol (1.4%) on average, and by at most 4. The forces leave out the grid's response. Adding it, on a finer grid, moved 34 structures' free energies by 0.3 kJ/mol on average (0.4% of a typical barrier), and by at most 3.", "separate_reactants": {"about": "The zero of every level is the cluster alone at 1 mol/L, and the etchant together with its waters at 1 mol/L, each in the continuum.", "cluster": {"centre": "Si2", "centre's_charge": 0.72, "centre's_neighbours": [{"atoms": "Si2–Si5", "group": "SiH₂(Si), which leaves", "length_ang": 2.368, "bond_order": 0.94, "charge": 0.16}, {"atoms": "Si2–O1", "group": "OH", "length_ang": 1.668, "bond_order": 0.75, "charge": -0.9, "hydrogen_bonds_accepted": 0, "angle_from_the_leaving_atom": 122}, {"atoms": "Si2–Si3", "group": "SiH₂(Si)", "length_ang": 2.367, "bond_order": 0.95, "charge": 0.16, "angle_from_the_leaving_atom": 88}, {"atoms": "Si2–H7", "group": "H", "length_ang": 1.486, "bond_order": 0.93, "charge": -0.14, "angle_from_the_leaving_atom": 110}], "highest_filled_eV": -8.789, "lowest_empty_eV": 0.401}, "etchant_with_its_waters": {"molecules": "C₂H₄O₃ + 3 H₂O", "highest_filled_eV": -11.032}}, "mechanism": "oxidation in several steps", "lowest_path_found": [{"point": "the reactants' complex", "molecules": "Si₄H₈O + C₂H₄O₃ + 3 H₂O", "free_energy_at_25_C_kJ_per_mol": {"ωB97M-V": 18.8, "PBE0-D3(BJ)": 20.3, "r²SCAN-D4": 20.4, "LC-ωPBE-D3(BJ)": 18.6, "ωB97M-V in C-PCM": 21.8}, "energy_without_thermal_terms_by_ωB97M-V_kJ_per_mol": -37.9, "centre": "Si2", "centre's_charge": 0.71, "centre's_neighbours": [{"atoms": "Si2–Si5", "group": "SiH₂(Si), which leaves", "length_ang": 2.38, "bond_order": 0.94, "charge": 0.18}, {"atoms": "Si2–O1", "group": "OH", "length_ang": 1.672, "bond_order": 0.74, "charge": -0.87, "hydrogen_bonds_accepted": 1, "angle_from_the_leaving_atom": 119}, {"atoms": "Si2–Si3", "group": "SiH₂(Si)", "length_ang": 2.38, "bond_order": 0.95, "charge": 0.16, "angle_from_the_leaving_atom": 90}, {"atoms": "Si2–H15", "group": "H", "length_ang": 1.489, "bond_order": 0.92, "charge": -0.14, "angle_from_the_leaving_atom": 113}]}, {"point": "saddle 1", "what": "Between the two ends of its descents, Si2–O6 forms and H22 moves from O6 to O11.", "unstable_mode_per_cm": "525i", "that_mode_mostly_changes": ["O6–H22", "O11–H22"], "free_energy_at_25_C_kJ_per_mol": {"ωB97M-V": 60.0, "PBE0-D3(BJ)": 57.4, "r²SCAN-D4": 46.9, "LC-ωPBE-D3(BJ)": 64.9, "ωB97M-V in C-PCM": 66.3}, "energy_without_thermal_terms_by_ωB97M-V_kJ_per_mol": 10.1, "note": "By ωB97M-V, with the thermal terms, it lies under a neighbouring minimum, and so is no barrier from that side.", "centre": "Si2", "centre's_charge": 0.79, "centre's_neighbours": [{"atoms": "Si2–Si5", "group": "SiH₂(Si), which leaves", "length_ang": 2.374, "bond_order": 0.92, "charge": 0.15}, {"atoms": "Si2–O1", "group": "OH", "length_ang": 1.695, "bond_order": 0.7, "charge": -0.86, "hydrogen_bonds_accepted": 1, "angle_from_the_leaving_atom": 126}, {"atoms": "Si2–Si3", "group": "SiH₂(Si)", "length_ang": 2.434, "bond_order": 0.85, "charge": 0.09, "angle_from_the_leaving_atom": 84}, {"atoms": "Si2–O6", "group": "O(O)", "length_ang": 2.156, "bond_order": 0.23, "charge": -0.44, "hydrogen_bonds_accepted": 1, "angle_from_the_leaving_atom": 84}, {"atoms": "Si2–H15", "group": "H", "length_ang": 1.487, "bond_order": 0.88, "charge": -0.18, "angle_from_the_leaving_atom": 115}], "other_changing_bonds": [{"atoms": "O6–H22", "length_ang": 1.222, "bond_order": 0.41}, {"atoms": "O11–H22", "length_ang": 1.198, "bond_order": 0.43}]}, {"point": "intermediate 1", "what": "an adduct", "molecules": "Si₄C₂H₁₁O₄⁻ + H₃O⁺ + 2 H₂O", "free_energy_at_25_C_kJ_per_mol": {"ωB97M-V": 61.0, "PBE0-D3(BJ)": 56.0, "r²SCAN-D4": 44.0, "LC-ωPBE-D3(BJ)": 69.7, "ωB97M-V in C-PCM": 68.7}, "energy_without_thermal_terms_by_ωB97M-V_kJ_per_mol": -2.8, "centre": "Si2", "centre's_charge": 0.87, "centre's_neighbours": [{"atoms": "Si2–Si5", "group": "SiH₂(Si), which leaves", "length_ang": 2.387, "bond_order": 0.88, "charge": 0.13}, {"atoms": "Si2–O1", "group": "OH", "length_ang": 1.726, "bond_order": 0.63, "charge": -0.84, "hydrogen_bonds_accepted": 1, "angle_from_the_leaving_atom": 128}, {"atoms": "Si2–Si3", "group": "SiH₂(Si)", "length_ang": 2.51, "bond_order": 0.76, "charge": 0.02, "angle_from_the_leaving_atom": 81}, {"atoms": "Si2–O6", "group": "O(O)", "length_ang": 1.862, "bond_order": 0.42, "charge": -0.52, "hydrogen_bonds_accepted": 1, "angle_from_the_leaving_atom": 88}, {"atoms": "Si2–H15", "group": "H", "length_ang": 1.493, "bond_order": 0.87, "charge": -0.19, "angle_from_the_leaving_atom": 116}]}, {"point": "saddle 2", "what": "Between the two ends of its descents, Si5–O6 forms, Si2–Si5 breaks and O6–O7 breaks.", "unstable_mode_per_cm": "270i", "that_mode_mostly_changes": ["O6–O7", "Si5–O6", "Si2–O6"], "free_energy_at_25_C_kJ_per_mol": {"ωB97M-V": 72.1, "PBE0-D3(BJ)": 64.5, "r²SCAN-D4": 38.7, "LC-ωPBE-D3(BJ)": 85.9, "ωB97M-V in C-PCM": 78.0}, "energy_without_thermal_terms_by_ωB97M-V_kJ_per_mol": 8.5, "centre": "Si2", "centre's_charge": 0.84, "centre's_neighbours": [{"atoms": "Si2–Si5", "group": "SiH₂(Si), which leaves", "length_ang": 2.406, "bond_order": 0.81, "charge": 0.15}, {"atoms": "Si2–O1", "group": "OH", "length_ang": 1.721, "bond_order": 0.63, "charge": -0.84, "hydrogen_bonds_accepted": 1, "angle_from_the_leaving_atom": 142}, {"atoms": "Si2–Si3", "group": "SiH₂(Si)", "length_ang": 2.345, "bond_order": 0.93, "charge": 0.14, "angle_from_the_leaving_atom": 92}, {"atoms": "Si2–O6", "group": "O(O)", "length_ang": 1.801, "bond_order": 0.47, "charge": -0.53, "hydrogen_bonds_accepted": 1, "angle_from_the_leaving_atom": 80}, {"atoms": "Si2–H15", "group": "H", "length_ang": 1.55, "bond_order": 0.75, "charge": -0.26, "angle_from_the_leaving_atom": 86}], "other_changing_bonds": [{"atoms": "Si5–O6", "length_ang": 2.755, "bond_order": 0.1}, {"atoms": "O6–O7", "length_ang": 1.55, "bond_order": 0.83}]}, {"point": "the products' complex", "molecules": "Si₄H₁₀O₃ + C₂H₄O₂ + 2 H₂O", "free_energy_at_25_C_kJ_per_mol": {"ωB97M-V": -538.0, "PBE0-D3(BJ)": -517.0, "r²SCAN-D4": -526.8, "LC-ωPBE-D3(BJ)": -535.0, "ωB97M-V in C-PCM": -536.2}, "energy_without_thermal_terms_by_ωB97M-V_kJ_per_mol": -604.6, "centre": "Si2", "centre's_charge": 1.21, "centre's_neighbours": [{"atoms": "Si2–Si5", "group": "SiH₂(O)(Si), which leaves", "length_ang": 4.346, "bond_order": 0, "charge": 0.86}, {"atoms": "Si2–O1", "group": "OH", "length_ang": 1.663, "bond_order": 0.74, "charge": -0.89, "hydrogen_bonds_accepted": 1}, {"atoms": "Si2–Si3", "group": "SiH₂(Si)", "length_ang": 2.347, "bond_order": 0.94, "charge": 0.15}, {"atoms": "Si2–O11", "group": "OH", "length_ang": 1.658, "bond_order": 0.75, "charge": -0.89, "hydrogen_bonds_accepted": 1}, {"atoms": "Si2–H15", "group": "H", "length_ang": 1.483, "bond_order": 0.89, "charge": -0.17}]}], "barrier": {"at_25_C_kJ_per_mol": {"ωB97M-V": 72.1, "PBE0-D3(BJ)": 64.5, "r²SCAN-D4": 46.9, "LC-ωPBE-D3(BJ)": 85.9, "ωB97M-V in C-PCM": 78.0}, "range_over_the_methods_kJ_per_mol": 39.0, "that_range_as_percent_of_ωB97M-V's_barrier": 54, "by_ωB97M-V_it_runs": "from the separate reactants to saddle 2", "its_parts_by_ωB97M-V_kJ_per_mol": {"energy_in_a_vacuum": 6.4, "the_continuum": 2.1, "zero_point_energy": 5.4, "thermal_enthalpy": -3.2, "minus_T_times_entropy": 61.4}, "the_same_rise_by_the_structures'_B3LYP-D4_kJ_per_mol": 65.9}, "rates": [{"celsius": 25, "barrier_by_ωB97M-V_kJ_per_mol": 72.1, "log10_of_the_rate_per_second_with_1_mol_per_L_of_etchant": {"ωB97M-V": 0.2, "PBE0-D3(BJ)": 1.5, "r²SCAN-D4": 4.6, "LC-ωPBE-D3(BJ)": -2.3, "ωB97M-V in C-PCM": -0.9}, "log10_of_the_dilute_rate_constant_from_the_separate_reactants_by_ωB97M-V_L_per_mol_s": 0.2}, {"celsius": 80, "barrier_by_ωB97M-V_kJ_per_mol": 83.6, "log10_of_the_rate_per_second_with_1_mol_per_L_of_etchant": {"ωB97M-V": 0.5, "PBE0-D3(BJ)": 1.6, "r²SCAN-D4": 4.4, "LC-ωPBE-D3(BJ)": -1.5, "ωB97M-V in C-PCM": -0.4}}], "net_reaction": {"about": "That bond's reaction with the neutral reagent, between separate molecules in the continuum with no explicit water, each at 1 mol/L but for water, which is pure. The path's own products may differ from these, as by taking up water. Against eight measured equilibria, ωB97M-V's net reactions are 28 kJ/mol (109%) too favourable for the four in which HF replaces a borate's OH, and 6 (47%) off on average for the rest.", "smiles": "CC(=O)OO + O[SiH]1[SiH2][SiH2][SiH2]1 >> CC(=O)O + O[SiH]1O[SiH2][SiH2][SiH2]1", "free_energy_at_25_C_kJ_per_mol": {"ωB97M-V": -552.7, "PBE0-D3(BJ)": -524.1, "r²SCAN-D4": -531.1, "LC-ωPBE-D3(BJ)": -547.5, "CCSD(T)": -558.7, "ωB97M-V in C-PCM": -552.3}, "energy_without_thermal_terms_by_ωB97M-V_kJ_per_mol": -563.4}, "other_saddles_or_held_points": {"about": "These are the structures' own B3LYP-D4 energies, with no thermal terms, above the reactants' complex. None is on the paths above.", "list": [{"between": ["the products' complex", "an adduct"], "is_a_saddle": true, "energy_kJ_per_mol": 54.6, "changing_bonds_ang": ["O–H 1.04", "Si–Si 2.42", "Si–O 1.76", "Si–O 2.73", "O–O 1.58", "O–H 1.50"]}, {"between": ["intermediate 1", "an adduct"], "is_a_saddle": true, "energy_kJ_per_mol": 64.2, "changing_bonds_ang": ["O–H 1.23", "O–H 1.19"]}, {"between": ["the reactants' complex", "an adduct"], "is_a_saddle": true, "energy_kJ_per_mol": 73.8, "changing_bonds_ang": ["O–H 1.44", "Si–O 2.32", "O–H 1.06"]}]}, "starts_in_the_search": 7305, "series": ["SiH(OH) in a ring of SiH₂, in which what changes is the ring's size", "SiH(OH)–SiH₂ in the ring SiH(OH)(SiH₂)₃ with each etchant"], "structures_ang": {"the separate cluster": ["O -2.357 -1.635 0.413", "Si -1.235 -0.634 -0.308", "Si 1.055 -1.220 -0.429", "Si 1.514 1.101 -0.388", "Si -0.582 1.422 0.666", "H -2.179 -1.935 1.318", "H -1.766 -0.391 -1.676", "H 1.549 -2.042 -1.565", "H 1.513 -1.834 0.849", "H 2.722 1.540 0.358", "H 1.542 1.685 -1.756", "H -0.415 1.286 2.140", "H -1.359 2.657 0.380"], "the reactants' complex": ["O 1.789 -0.573 0.277", "Si 0.774 -1.770 -0.299", "Si -1.321 -1.101 -1.208", "Si -2.425 -2.498 0.362", "Si -0.338 -3.178 1.264", "O 0.728 1.915 1.021", "O -0.587 2.140 1.537", "C -1.225 0.996 1.879", "C -2.598 1.293 2.397", "O -0.728 -0.102 1.757", "O 2.457 1.861 -2.939", "O 0.388 2.681 -1.417", "O 3.906 0.382 -1.171", "H 1.335 0.179 0.720", "H 1.625 -2.531 -1.256", "H -1.530 -1.524 -2.623", "H -1.641 0.349 -1.120", "H -3.336 -1.800 1.306", "H -3.187 -3.609 -0.275", "H -0.062 -4.628 1.045", "H -0.122 -2.891 2.707", "H 4.354 -0.380 -1.570", "H -2.750 0.730 3.329", "H -3.321 0.923 1.653", "H -2.757 2.365 2.564", "H 3.004 2.598 -3.249", "H 3.045 1.332 -2.340", "H 1.140 2.385 -1.999", "H -0.401 2.245 -1.773", "H 3.177 -0.004 -0.628", "H 0.609 2.214 0.046"], "saddle 1": ["O -1.967 0.487 0.414", "Si -1.389 -1.101 0.275", "Si -3.015 -2.493 1.434", "Si -1.262 -4.013 1.869", "Si 0.180 -2.157 1.710", "O 0.345 -0.133 -0.563", "O 0.026 0.765 -1.650", "C 1.037 0.935 -2.522", "C 0.623 1.837 -3.646", "O 2.136 0.429 -2.388", "O 1.547 1.272 0.997", "O -0.625 2.727 1.310", "O 3.507 2.230 -0.532", "H -2.858 0.539 0.792", "H -1.490 -1.704 -1.080", "H -4.206 -3.044 0.722", "H -3.501 -1.972 2.749", "H -1.248 -4.767 3.151", "H -1.039 -4.971 0.752", "H 1.606 -2.318 1.315", "H 0.148 -1.450 3.024", "H 0.974 0.562 0.222", "H 1.286 2.715 -3.643", "H 0.775 1.299 -4.594", "H -0.423 2.157 -3.559", "H 2.300 1.707 0.501", "H 0.854 1.965 1.207", "H -1.158 1.951 1.011", "H -0.916 2.903 2.218", "H 3.350 1.620 -1.277", "H 4.402 2.023 -0.220"], "intermediate 1": ["O 0.267 -1.640 -0.817", "Si -0.551 -1.105 0.605", "Si -2.501 -2.682 0.512", "Si -3.733 -1.093 1.741", "Si -2.312 0.499 0.757", "O 0.663 0.304 0.690", "O 2.005 -0.131 1.085", "C 2.994 0.281 0.295", "C 4.330 -0.095 0.862", "O 2.839 0.904 -0.747", "O 0.982 0.186 -2.444", "O 0.359 2.945 -0.131", "O -0.691 2.086 -2.464", "H -0.119 -2.432 -1.222", "H -0.072 -1.668 1.902", "H -2.434 -4.038 1.149", "H -3.235 -2.889 -0.780", "H -5.192 -0.922 1.497", "H -3.516 -1.177 3.213", "H -2.116 1.847 1.367", "H -2.827 0.722 -0.629", "H 0.245 0.921 -2.495", "H 4.937 -0.545 0.063", "H 4.828 0.831 1.191", "H 4.240 -0.782 1.712", "H 1.704 0.568 -1.859", "H 0.629 -0.589 -1.866", "H -0.241 3.361 0.506", "H 0.535 2.046 0.232", "H -0.413 2.507 -1.605", "H -1.602 1.783 -2.320"], "saddle 2": ["O 1.125 -1.930 -0.283", "Si -0.365 -1.593 0.511", "Si -0.646 -1.226 2.809", "Si -2.961 -1.558 2.421", "Si -2.706 -1.246 0.079", "O -0.314 0.113 -0.067", "O 1.048 0.827 0.127", "C 0.943 2.143 0.252", "C -0.405 2.767 0.404", "O 2.004 2.769 0.228", "O -0.053 0.572 -2.761", "O 2.162 -0.621 -2.226", "O 3.770 1.158 -1.276", "H 1.370 -2.867 -0.274", "H -0.729 -3.094 0.632", "H -0.018 -2.182 3.766", "H -0.401 0.153 3.324", "H -3.853 -0.548 3.058", "H -3.463 -2.905 2.812", "H -3.336 -2.298 -0.771", "H -3.288 0.062 -0.340", "H -0.655 0.079 -3.342", "H -0.289 3.839 0.604", "H -0.981 2.619 -0.522", "H -0.962 2.276 1.214", "H -0.379 0.412 -1.843", "H 1.329 -0.131 -2.566", "H 2.807 0.091 -1.864", "H 1.810 -1.163 -1.425", "H 3.246 1.782 -0.722", "H 4.188 1.703 -1.961"], "the products' complex": ["O 1.116 -1.704 0.360", "Si 1.408 -0.467 1.432", "Si 3.335 0.730 0.830", "Si 3.091 1.668 -1.314", "Si 2.302 0.017 -2.793", "O 0.917 -0.664 -2.152", "O -3.144 -1.191 0.363", "C -3.207 -0.162 1.182", "C -4.327 0.790 0.884", "O -2.397 0.011 2.096", "O 0.161 0.626 1.416", "O -1.292 -2.965 0.775", "O -0.839 1.089 -1.175", "H 1.064 -1.451 -0.598", "H 1.474 -1.143 2.750", "H 4.487 -0.214 0.818", "H 3.612 1.786 1.842", "H 2.102 2.779 -1.248", "H 4.387 2.227 -1.788", "H 2.028 0.576 -4.145", "H 3.274 -1.095 -2.925", "H 0.199 -0.019 -1.887", "H -5.254 0.241 0.662", "H -4.056 1.362 -0.019", "H -4.476 1.484 1.719", "H -0.500 1.077 -0.253", "H -0.722 0.342 1.756", "H -1.286 -3.309 1.682", "H -0.392 -2.582 0.635", "H -2.384 -1.831 0.587", "H -0.680 1.991 -1.492"]}, "run_times": ["search by a learned potential (OrbMol-v2) plus a model of solvation (31 atoms): 883 s on 32 vCPUs (Intel Xeon).", "convergence of saddles, with the descents to their ends, by B3LYP-D4 in C-PCM water, in PySCF, 6 runs (31 atoms): 286 to 1,151 s each on 16 vCPUs (AMD EPYC, Intel Xeon).", "relaxation of the lowest candidates by B3LYP-D4 in C-PCM water, in PySCF, 3 runs (31 atoms): 586 to 700 s each on 16 vCPUs (AMD EPYC, Intel Xeon).", "vibrations by B3LYP-D4 in C-PCM water, in PySCF, 5 runs (31 atoms): 667 to 1,071 s each on 32 vCPUs (AMD EPYC).", "def2-TZVPD single points in PySCF, in four functionals in SMD water, and in ωB97M-V also in C-PCM and a vacuum, 8 runs (31 atoms): 705 to 980 s each on 8 vCPUs (AMD EPYC).", "search by a learned potential (OrbMol-v2) plus a model of solvation, 3 runs (13 to 18 atoms): 25 to 634 s each on 16 vCPUs (AMD EPYC).", "relaxation of the lowest candidates by B3LYP-D4 in C-PCM water, in PySCF, 5 runs (8 to 18 atoms): 30 to 246 s each on 4 vCPUs (AMD EPYC, Intel Xeon).", "vibrations by B3LYP-D4 in C-PCM water, in PySCF, 3 runs (13 to 18 atoms): 102 to 214 s each on 16 vCPUs (AMD EPYC, Intel Xeon).", "search by a learned potential (OrbMol-v2) plus a model of solvation, 2 runs (8 to 9 atoms): 22 to 279 s each on 4 vCPUs (AMD EPYC).", "vibrations by B3LYP-D4 in C-PCM water, in PySCF, 2 runs (8 to 9 atoms): 50 to 58 s each on 4 vCPUs (AMD EPYC).", "def2-TZVPD single points in PySCF, in four functionals in SMD water, and in ωB97M-V also in C-PCM and a vacuum, 5 runs (8 to 18 atoms): 44 to 325 s each on 4 vCPUs (AMD EPYC, Intel Xeon)."]}